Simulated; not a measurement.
{"formula": "HfMo2", "space_group": "Fd-3m", "property": "surface energy and work function", "of": {"face": "(1 1 1)", "terminations": ["3 Mo, with Hf at 1.63 Å beneath it as cut", "Hf, with Mo at 0.55 Å beneath it as cut"]}, "method": {"name": "r²SCAN on a slab", "program": "dft", "known_error": "In our r²SCAN tests, work functions were 0.2 eV too low on average and up to 0.7 (37 faces of 16 crystals), and five elements' mean surface energies within 21% of measurement; compounds' are untested."}, "notes": ["The surface stress is rough: in our test on one face of a metal, it went from 0.8 to 1.9 N/m with the mesh and the thickness.", "The cut breaks 36.5 Hf–Mo (3.13 Å), 12.2 Mo–Mo (2.67 Å) and 4.1 Hf–Hf (3.27 Å) bonds per nm², for the two new faces together.", "The slab's two sides differ, so its energy and stress are their means, and any pair of numbers is in the order of the terminations.", "The slab is bare and stoichiometric. A learned potential (PET-OMat) chose its cut and starting positions, from which r²SCAN relaxed it, with its middle held. A reconstruction may have been missed, and no other thickness was tried.", "The values leave out spin–orbit coupling."], "structure": {"origin_choice": 2, "cell": {"a": 7.551}, "sites": [["Hf", "8a", 0.125, 0.125, 0.125], ["Mo", "16d", 0.5, 0.5, 0.5]], "relaxed_in": "r²SCAN", "starting_structure": "a measured one from the Crystallography Open Database", "slab": {"atoms": 24, "thickness_A": 17.4, "surface_cell": {"a": 5.34, "b": 5.34, "gamma": 120.0}}}, "values": {"mean_surface_energy_J_per_m2": 3.02, "work_function_eV": [4.69, 3.62], "mean_tensile_surface_stress_averaged_over_directions_N_per_m": 2.2, "outer_atoms_move_out_from_slab_middle_A": [{"Mo": -0.1}, {"Hf": -0.19}]}, "ground_state": {"method": "r²SCAN", "program": "dft", "energy_above_hull_meV_per_atom": 0, "magnetic_order": "none"}, "notes_on_the_results": {"notes": ["Another cut of this face gives 3.04 J/m², as the mean of its two sides.", "Another cut of this face gives 3.1 J/m²."]}, "run_times": {"this_property": ["The learned potential PET-OMat, first guess at the structure, which DFT may not use (6 atoms): 14 s on 4 vCPUs (Intel Xeon).", "The learned potential PET-OMat, screening and relaxations of candidate slabs, 3 runs (at most 112 atoms): from 30 s (1 face) to 2.0 min (7 faces) on 16 vCPUs, summing to 3.1 min.", "r²SCAN relaxation in a fixed cell, 2 runs (cell with vacuum, 6 steps): 6 s (30 atoms, 28 k-points) and 7 s (60 atoms, 16 k-points) on one H100 GPU.", "r²SCAN relaxation in a fixed cell, 5 runs (cell with vacuum): from 45 s (24 atoms, 49 k-points, 6 steps) to 3.7 min (48 atoms, 28 k-points, 6 steps) on 16 vCPUs (AMD EPYC), summing to 9.1 min.", "r²SCAN single point, 5 runs: from 49 s (6 atoms, 1,815 k-points) to 6.1 min (30 atoms, 66 k-points, cell with vacuum) on 4 vCPUs, summing to 13 min.", "r²SCAN single point, 2 runs: 6 s (12 atoms, 1,044 k-points) and 6 s (60 atoms, 36 k-points, cell with vacuum) on one H100 GPU.", "r²SCAN single point, 6 runs: from 38 s (24 atoms, 121 k-points, cell with vacuum) to 3.5 min (48 atoms, 66 k-points, cell with vacuum) on 16 vCPUs (AMD EPYC), summing to 9.1 min.", "Together these used 6.6 vCPU-hours and 25 s of an H100.", "These runs were for 7 cuts of its faces together."]}}